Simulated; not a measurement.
{"formula": "C26H24CoN10O4S4", "space_group": "P-1", "property": "magnetic ground state among collinear orders", "method": {"name": "r²SCAN+rVV10", "program": "dft", "known_error": "On insulators without a U in our tests, it told rightly whether a magnet has a net moment or is an antiferromagnet in 124 of 135, missed measured ordered moments by 0.4 μB on average, and gave an order to 9 of 22 that really have none. Its competing phases and elements may have used any of our builds. Put on one zero, their energies agreed within 0.13 meV per atom in nine of ten, but about one magnetic run in fifty ended in another state."}, "notes": ["The moments are spins alone, and a site's is that within a sphere whose radius is about 0.4 of its atom's shortest bond.", "A label such as N1 counts that element's sites, in the structure's order.", "Without a U, the gap in r²SCAN+rVV10 of a compound with moments on an open d shell can be several times too narrow."], "caution": "Some of these results are doubtful; see the notes after them.", "values": {"magnetic_order": "ferromagnetic", "kind_of_order_is_decided_in_this_method": false, "net_moment_μB_per_formula_unit": 3.0, "magnetisation_T": 0.049, "site_moments_μB": {"Co": 2.58, "N1": 0.03}, "list_of_orders": [{"order": "spins opposed in all of the Co–Co pairs at 6.90 Å, none at 8.11 Å and all at 14.38 Å", "energy_meV_per_magnetic_atom": -0.1}, {"order": "spins opposed in all of the Co–Co pairs at 6.90 Å, none at 8.11 Å and none at 14.38 Å", "energy_meV_per_magnetic_atom": -0.1}, {"order": "spins opposed in all of the Co–Co pairs at 6.90 Å, all at 8.11 Å and all at 14.38 Å", "energy_meV_per_magnetic_atom": 0.0}, {"order": "spins opposed in all of the Co–Co pairs at 6.90 Å, all at 8.11 Å and none at 14.38 Å", "energy_meV_per_magnetic_atom": 0.0}, {"order": "parallel spins", "energy_meV_per_magnetic_atom": 0}]}, "structure": {"cell": {"a": 6.898, "b": 8.114, "c": 14.703, "alpha": 107.14, "beta": 92.63, "gamma": 112.62}, "sites": [["Co", "1a", 0, 0, 0], ["C", "2i", 0.0412, 0.9295, 0.1909], ["C", "2i", 0.0144, 0.116, 0.7276], ["C", "2i", 0.0828, 0.658, 0.6373], ["C", "2i", 0.2084, 0.704, 0.5699], ["C", "2i", 0.2322, 0.7295, 0.9794], ["C", "2i", 0.2216, 0.1507, 0.7101], ["C", "2i", 0.291, 0.0875, 0.8545], ["C", "2i", 0.2861, 0.1939, 0.6241], ["C", "2i", 0.3509, 0.6425, 0.7271], ["C", "2i", 0.3623, 0.1379, 0.7761], ["C", "2i", 0.4154, 0.7145, 0.5815], ["C", "2i", 0.4504, 0.2511, 0.4905], ["C", "2i", 0.4887, 0.6872, 0.6638], ["O", "2i", 0.1616, 0.5357, 0.1899], ["O", "2i", 0.2533, 0.2475, 0.0932], ["N", "2i", 0.093, 0.0547, 0.8715], ["N", "2i", 0.1497, 0.6247, 0.7138], ["N", "2i", 0.1631, 0.2101, 0.5593], ["N", "2i", 0.1945, 0.8633, 0.9925], ["N", "2i", 0.2558, 0.2429, 0.4843], ["H", "2i", 0.0792, 0.3533, 0.372], ["H", "2i", 0.0996, 0.8746, 0.3213], ["H", "2i", 0.0406, 0.4763, 0.221], ["H", "2i", 0.0956, 0.5562, 0.1372], ["H", "2i", 0.1415, 0.7281, 0.5094], ["H", "2i", 0.199, 0.9555, 0.1736], ["H", "2i", 0.2176, 0.355, 0.1269], ["H", "2i", 0.3817, 0.3026, 0.0675], ["H", "2i", 0.3937, 0.0705, 0.9056], ["H", "2i", 0.4022, 0.6177, 0.7908], ["H", "2i", 0.3506, 0.3018, 0.3223], ["H", "2i", 0.5269, 0.1697, 0.7681], ["S", "2i", 0.2827, 0.544, 0.9623], ["S", "2i", 0.4656, 0.7781, 0.4052]], "relaxed_in": "r²SCAN+rVV10", "starting_structure": "a measured one from the Crystallography Open Database"}, "ground_state": {"method": "r²SCAN+rVV10", "program": "dft", "energy_above_hull_meV_per_atom": 237}, "notes_on_the_results": {"notes": ["By their coarse meshes of k-points, the list's energies can be several meV off.", "The lowest orders that were compared lie within 1 meV per magnetic atom of each other, so in this method the crystal would order only below about 10 K, if at all, unless other pairs of spins couple more strongly.", "Its volume ends 7% smaller than in the measured structure from which it began. The calculation leaves out thermal and zero-point expansion.", "The magnetic order is undecided, since the lowest states are too close to rank with confidence. One of them has opposed spins and no net moment, and the values are for another.", "No state is clearly lower than this one, of those found from nine collinear starts. The list's distances and energies, per Co, are from rougher runs with fewer k-points, on the structure relaxed from parallel spins. With the full k-points, and relaxed only where that promised a gain, the best other state lies 0.1 meV per Co lower. That is so slight that parallel spins are shown by convention. The list leaves out further states, from 0.0 up.", "Other spin states of Co were relaxed from the one that is given, of a net 3 μB per Co, with any net moment held. They kept its symmetry, so another distortion could lower them. The state of 1 μB lies 62 meV per Co lower. So the state of 3 μB, to which every other result here belongs, isn't the lowest."]}}